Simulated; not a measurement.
{"formula": "SrNbO2N", "space_group": "P4mm", "property": "orbital make-up of the electronic states", "method": {"name": "r²SCAN, with Löwdin's projections of the states", "program": "our DFT code", "known_error": "In our tests on 61 crystals, our DFT code and VASP agreed within 0.05 eV on a centre and 1 point on a share nine times in ten, but another choice of orbitals often changes a share by 10 to 60% of itself, and typically moves a centre by 0.1 eV, or by 0.3 for an early metal's d and 0.7 for a metal's p."}, "notes": ["Our DFT code projects the states on free atoms' orbitals, made orthogonal by Löwdin's method, and our own script averages over energy, so counts and shares are approximate.", "A shell's centre is the mean energy of the middle 80% of its filled states, over all its element's atoms, and its marks are the means around their 10% and 90% points. Its count includes its share of the bonds, so a formally empty shell has one too.", "What a shell has below the lowest energy that is counted, as in the 2s bands of N, O and F, is left out, so its count can be short.", "Energies are from the valence-band top, and states are counted down to −12 eV. A shell may have gaps between its marks, so its centre is a mean and needn't be a level. Weight in a distant band can pull a mark far out, and the centre too.", "The shares of the highest filled and the lowest empty state are means over any states that are degenerate with them. Those within 0.3 eV can differ, since a flatter band nearby can outweigh that state.", "The rest of the states lies in shells that aren't named, such as most elements' outer s, or in no orbital, as between the atoms. Most metals' empty p shells aren't projected on, so their neighbours' counts and shares take in part of that weight.", "The empty d shell of Sr is projected on for the shares, and not for the counts.", "The d shell of Sr is wide enough to take in part of the neighbours' states, so its weight in the filled states can be too high.", "The remaining notes are on the crystal's structure and ground state.", "The gap in r²SCAN is typically 20 to 30% too narrow, by our tests."], "caution": "The crystal's structure or ground state is in some doubt; see the notes after the results.", "structure": {"cell": {"a": 3.934, "c": 4.536}, "sites": [["Sr", "1a", 0, 0, 0], ["Nb", "1b", 0.5, 0.5, 0.4788], ["O", "2c", 0.5, 0, 0.3823], ["N", "1b", 0.5, 0.5, 0.8755]], "relaxed_in": "r²SCAN", "starting_structure": "a calculated one from the Open Quantum Materials Database"}, "values": {"filled_shells": {"Nb 4d": {"electrons_per_atom": 2.9, "centre_eV": -3.44, "lower_mark_eV": -5.7, "upper_mark_eV": -0.8}, "O 2p": {"electrons_per_atom": 5.0, "centre_eV": -3.09, "lower_mark_eV": -4.9, "upper_mark_eV": -1.0}, "N 2p": {"electrons_per_atom": 4.2, "centre_eV": -1.09, "lower_mark_eV": -3.1, "upper_mark_eV": -0.4}}, "shares_within_0.3_eV_of_the_valence_band_top_percent": {"N 2p": 70, "O 2p": 13, "Nb 4d": 8, "Sr 4d": 2, "the rest": 7}, "shares_within_0.3_eV_of_the_conduction_band_bottom_percent": {"Nb 4d": 95, "O 2p": 3, "Sr 4d": 2}, "shares_of_the_highest_filled_state_percent": {"N 2p": 80, "Nb 4d": 6, "O 2p": 5, "Sr 4d": 2, "the rest": 6}, "shares_of_the_lowest_empty_state_percent": {"Nb 4d": 97, "Sr 4d": 3}}, "ground_state": {"method": "r²SCAN", "program": "our DFT code", "energy_above_hull_meV_per_atom": 23, "magnetic_order": "none"}, "notes_on_the_results": {"notes": ["The remaining notes are on the crystal's structure and ground state.", "The crystal lies 23 meV per atom above another structure of this formula, one from OQMD in space group Ima2."]}, "run_times": {"this_property": ["Our DFT code, r²SCAN single point with density of states, 2 runs (5 atoms, 294 k-points, 2,352-point k-mesh for the density of states): 18 to 20 s each on 4 vCPUs (AMD EPYC).", "Of these, the runs added for the analysis of the shells (methods run: r²SCAN) used 80 vCPU-seconds.", "Of these, the runs added for the analysis of the band edges (methods run: r²SCAN) used 72 vCPU-seconds.", "A calculation may also rest on runs that weren't added for it."]}}